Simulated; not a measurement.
{"formula": "Ti3WC4", "space_group": "R-3m", "property": "optical response and colour of a metal", "method": {"name": "r²SCAN", "program": "dft", "known_error": "In our tests on 21 metals, its reflectance near 633 nm missed the measured one by 4 percentage points in the median, but by 19 to 28 in copper, TiN and AuAl₂, and in an earlier test by 38 in VN."}, "notes": ["The spectrum is that of independent particles, without local fields or spin–orbit coupling. The free electrons' damping isn't calculated, but taken as 0.1 eV. The transitions between bands are smeared by 0.1 eV, and their lifetimes, which would smooth peaks and dips, are left out.", "A reflectance is a flat surface's at normal incidence, and the colour is that of its mirror reflection in daylight. They and ε are means over polarisations. The film is free-standing and has that mean ε, and the sunlight is AM1.5G. The sphere is far smaller than the wavelength, and a value for a range is a mean over photon energy. The dip is the lowest clear local minimum from 390 to 750 nm, and its place is only rough.", "The lowest plasmon is taken as the first energy at which ε₁ rises through zero with an ε₂ under 2, or under 5 if that zero is sharp. The strongest peak of energy loss can lie far higher. Over 8 eV ε₁ often grazes zero, so the plasmon can be many eV wide, and another zero could have counted. Its energy hasn't been tested against measurement."], "caution": "The crystal's structure or ground state is in some doubt; see the notes after the results.", "structure": {"cell": {"a": 3.059, "c": 30.114}, "sites": [["Ti", "3a", 0, 0, 0], ["Ti", "6c", 0, 0, 0.2506], ["W", "3b", 0, 0, 0.5], ["C", "6c", 0, 0, 0.125], ["C", "6c", 0, 0, 0.375]], "relaxed_in": "r²SCAN", "starting_structure": "a calculated one from the Materials Project"}, "values": {"unscreened_plasma_energy_of_free_electrons_eV": 4.35, "polarisation_of_plasmon_and_onset": "none, as they are those of the mean ε", "lowest_plasmon_eV": 12.54, "interband_onset_eV": null, "reflectance_percent": {"450 nm": 45, "550 nm": 40, "633 nm": 40, "650 nm": 41}, "permittivity_at_633_nm": {"ε1": 4.9, "ε2": 12}, "dip_in_reflectance": {"wavelength_nm": 580, "reflectance_percent": 39}, "interband_ε2": {"0.5 eV": 39, "0.75 eV": 75, "1 eV": 34, "1.25 eV": 17, "1.5 eV": 13, "2 eV": 12, "3 eV": 19, "5 eV": 11}, "colour_CIELAB": {"L*": 69, "a*": 2, "b*": -5, "C*": 6}, "sunlight_absorbed_by_an_opaque_piece_percent": 47, "daylight_through_a_10_nm_film_percent": 34, "width_of_hyperbolic_range_eV": 0.0, "absorption_of_a_small_sphere_in_water_um2_per_um3": {"400 to 700 nm": 10, "700 to 1350 nm": 7.9}, "mean_interband_ε2_from_800_to_2500_nm": 37}, "ground_state": {"method": "r²SCAN", "program": "dft", "energy_above_hull_meV_per_atom": 57, "magnetic_order": "none"}, "notes_on_the_results": {"notes": ["The free electrons' plasma energy is 4.35 eV (4.3 across c and 4.4 along c). The mean ε₁ first rises through zero at 0.50 eV, but with an ε₂ of 54 that is too damped to count as a plasmon. The lowest zero that is sharp, or has little loss, is the plasmon at 12.54 eV.", "Up to 8 eV, the mean ε₂ of the transitions between bands has local peaks of 77 at 0.7 eV and 23 at 3.2 eV. It is already over 1 at 0.3 eV, the lowest energy that is looked at, so no onset is given. A clear window, in which it stays under 1 just above the plasmon, is looked for only where the plasmon lies under 5 eV.", "At 633 nm, by axis, ε is 4.1 + 14i across c and 6.5 + 8.3i along c. Depending on the polarisation, it reflects 44% across c and 33% along c, a contrast of 11 points.", "Between 0.5 and 5 eV, a small sphere of it in water absorbs with its most prominent peak at 1.52 eV, where its cross-section for each volume is 12 μm² per μm³ and ε is −1.6 + 10i for the polarisation that absorbs most. By 5 eV that cross-section has risen further, to 39. The sphere's plasmon needs ε₁ near −3.5 and a small ε₂.", "From 5.33 eV to 5.56 eV, ε₁ is negative for one polarisation and positive for another, and that is the widest of several such stretches. But to count as hyperbolic it has to be larger in size than ε₂ in both, and no such range is 0.05 eV wide. Within that stretch it comes nearest at 5.44 eV, where ε is −0.63 + 12i across c and 0.66 + 12i along c.", "The remaining notes are on the crystal's structure and ground state.", "Another structure of this formula, one from Alexandria in space group I4/mmm, lies 42 meV per atom below the crystal."]}, "run_times": {"this_property": ["r²SCAN single point with independent-particle optics (8 atoms, 784 k-points, 82 bands, k·p interpolation between the k-points): 54 s on 4 vCPUs (AMD EPYC)."]}}